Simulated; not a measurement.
{"formula": "La2RuSi", "space_group": "R3m", "property": "relaxed structure and formation energy", "method": {"name": "r²SCAN+rVV10", "program": "dft", "known_error": "On layered crystals in our tests, it missed measured formation enthalpies by 0.08 eV per atom and volumes by 1.9% on average. Its competing phases and elements may have used any of our builds. Put on one zero, their energies agreed within 0.13 meV per atom in nine of ten, but about one magnetic run in fifty ended in another state."}, "notes": ["A learned potential took the relaxation's first steps, and DFT finished it. No distortion of lower symmetry was looked for, except any that an order of spins or orbitals brings, so the crystal may be unstable against one.", "The hull is built from a list of measured and predicted phases of these elements, in the same method. Most of those were relaxed by a learned potential and then loosely by DFT, which in a few left the potential's cell as it was.", "In our tests the cohesive energies of 22 transition metals missed by 0.4 eV per atom on average, and a compound carries its elements' errors in proportion.", "The states at the Fermi level are averaged over about 0.1 eV.", "A label such as La1 counts that element's sites, in the structure's order.", "The formation energy is relative to double hcp La, hcp Ru and diamond Si.", "Our list of phases has no other structure of this formula, so none was compared."], "caution": "Some of these results are doubtful; see the notes after them.", "structure": {"cell": {"a": 4.202, "c": 22.767}, "sites": [["La", "3a", 0, 0, 0], ["La", "3a", 0, 0, 0.1681], ["Ru", "3a", 0, 0, 0.4153], ["Si", "3a", 0, 0, 0.7512]], "relaxed_in": "r²SCAN+rVV10", "before_relaxation": {"source": "a calculated one from the Alexandria database", "space_group": "R3m", "cell": {"a": 4.247, "c": 22.694}, "sites": [["La", "3a", 0, 0, 0], ["La", "3a", 0, 0, 0.1647], ["Ru", "3a", 0, 0, 0.4159], ["Si", "3a", 0, 0, 0.749]]}}, "values": {"formation_energy_eV_per_atom": -0.535, "energy_above_hull_meV_per_atom": 122, "cohesive_energy_eV_per_atom": 5.53, "band_gap_eV": 0.0, "states_at_fermi_level_per_eV_per_atom": 0.71, "unenhanced_sommerfeld_coefficient_mJ_per_K2_per_mol_of_atoms": 1.67, "density_g_per_cm3": 5.82, "volume_Å3_per_atom": 29.0, "magnetic_order": "ferromagnetic", "kind_of_order_is_decided_in_this_method": false, "net_moment_μB_per_formula_unit": 0.19, "dimensions_of_bonding": 2, "is_polar": true, "nearest_neighbours_Å": {"Ru–Si": 2.43, "La–Ru": 3.06, "La–Si": 3.08}, "neighbours": {"La1": "3 Ru at 3.06 Å, 3 Si at 3.10 Å and 1 La at 3.83 Å", "La2": "3 Si at 3.08 Å, 3 Ru at 3.12 Å and 1 La at 3.83 Å", "Ru": "3 Si at 2.43 Å and 6 La (3 at 3.06 and 3 at 3.12 Å)", "Si": "3 Ru at 2.43 Å and 6 La (3 at 3.08 and 3 at 3.10 Å)"}, "lowest_mixture_of_other_formulas": [{"formula": "LaRuSi", "space_group": "P4/nmm", "share_of_atoms": 0.45, "formation_energy_eV_per_atom": -0.837, "structure_is_from": "the Materials Project"}, {"formula": "La5RuSi2", "space_group": "Pbam", "share_of_atoms": 0.4, "formation_energy_eV_per_atom": -0.59, "structure_is_by_analogy": true}, {"formula": "La2Ru", "space_group": "Pnma", "share_of_atoms": 0.15, "formation_energy_eV_per_atom": -0.296, "structure_is_from": "OQMD"}], "energy_above_that_mixture_meV_per_atom": 122}, "notes_on_the_results": {"notes": ["The strongest bonds, judged by their lengths, form layers, and the shortest contact between those is La–La at 4.48 Å.", "The magnetic order is undecided, since no order with opposed spins was tried. DFT often gives a metal weak moments that the real one lacks, so this one's may not be real."]}, "run_times": {"relaxation_and_ground_state": ["The learned potential PET-MAD, first guess at the structure, which DFT may not use (4 atoms): 12 s on 4 vCPUs (AMD EPYC).", "r²SCAN+rVV10 single point, 4 runs (4 atoms): from 10 s (338 k-points, light settings) to 19 s (338 k-points, spin-polarised, light settings) on 4 vCPUs (Intel Xeon), summing to 60 s.", "r²SCAN+rVV10 relaxation, 3 runs (4 atoms): from 24 s (2,048 k-points, 4 steps) to 55 s (2,048 k-points, spin-polarised, 4 steps) on 16 vCPUs (Intel Xeon), summing to 1.8 min.", "r²SCAN+rVV10 relaxation (4 atoms, 392 k-points, 5 steps): 17 s on 4 vCPUs (Intel Xeon).", "r²SCAN+rVV10 single point with band energies (4 atoms, 2,048 k-points, bands at 213 k-points, spin-polarised): 47 s on 16 vCPUs (Intel Xeon).", "Together these used 47 vCPU-minutes."]}}